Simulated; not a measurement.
{"formula": "Mg16TaAl12", "space_group": "I-43m", "property": "Bader charges", "method": {"name": "r²SCAN, with Bader's analysis of the density", "program": "our DFT code", "known_error": "In our tests on over 100 crystals, our DFT code's and VASP's mean charges of an element differed by 0.01 e in the median, and by about 0.3 e at most, in perchlorates, where our DFT code's match a calculation with all the electrons."}, "notes": ["Sites are numbered by element in the order of the structure's list, and are given only where an element's atoms differ by 0.05 e or more.", "A Bader charge is not an oxidation state: in a salt it's usually smaller, and in an alloy it also counts how the atoms share the space.", "Our own script averages the atoms' charges, and gives any maximum of the density on a bond between two like atoms of a non-metal or metalloid to those atoms.", "Electrons between the atoms, as in an electride, count as an atom's unless the density has a maximum there.", "The values leave out spin–orbit coupling."], "caution": "The crystal's structure or ground state is in some doubt; see the notes after the results.", "values": {"mean_charges_e": {"Mg": 1.39, "Ta": -0.25, "Al": -1.83}, "charges_of_unlike_sites_e": {"Mg1": 1.43, "Mg2": 1.38}, "mean_basin_volumes_Å3": {"Mg": 7.9, "Ta": 24.9, "Al": 33.7}}, "structure": {"cell": {"a": 10.366}, "sites": [["Mg", "8c", 0.1715, 0.1715, 0.1715], ["Mg", "24g", 0.1432, 0.1432, 0.46], ["Ta", "2a", 0, 0, 0], ["Al", "24g", 0.0889, 0.0889, 0.7275]], "relaxed_in": "r²SCAN", "starting_structure": "a calculated one from the Alexandria database"}, "ground_state": {"method": "r²SCAN", "program": "our DFT code", "energy_above_hull_meV_per_atom": 69, "magnetic_order": "none"}, "notes_on_the_results": {"notes": ["The remaining notes are on the crystal's structure and ground state.", "Learned potentials relaxed some other structures of this formula and put them higher, and DFT didn't calculate them, so one may still be lower."]}, "run_times": {"this_property": ["Our DFT code, r²SCAN single point with Bader charges (29 atoms, 6×6×6 k-mesh): 24 s on 16 vCPUs (Intel Xeon)."]}}